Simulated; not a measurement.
{"formula": "C12H8Cl2N2", "space_group": "P2_1/c", "property": "band gap", "method": {"name": "HSE06, without phonons or spin–orbit coupling, but for the values that name the coupling", "program": "dft", "known_error": ""}, "notes": ["HSE06's band edges were sought on its k-mesh, at points where the ground state's bands lie at or near their edges, and where its own levels pointed to a narrower gap. So a place that symmetry doesn't fix is usually taken from those bands, and is only rough.", "Coordinates of k are in the reciprocal axes of the conventional cell."], "structure": {"cell": {"a": 9.725, "b": 4.637, "c": 11.246, "beta": 90.89}, "sites": [["C", "4e", 0.114, 0.1435, 0.3604], ["C", "4e", 0.1287, 0.2368, 0.4785], ["C", "4e", 0.2024, 0.5623, 0.8161], ["C", "4e", 0.2324, 0.1184, 0.5508], ["C", "4e", 0.3066, 0.6725, 0.8893], ["C", "4e", 0.3222, 0.5858, 0.0068], ["H", "4e", 0.0338, 0.2331, 0.3037], ["H", "4e", 0.1917, 0.6346, 0.7247], ["H", "4e", 0.2426, 0.19, 0.6422], ["H", "4e", 0.4034, 0.6757, 0.0623], ["N", "4e", 0.0458, 0.0546, 0.0332], ["Cl", "4e", 0.419, 0.5758, 0.3312]], "relaxed_in": "r²SCAN+rVV10", "starting_structure": "a measured one from the Crystallography Open Database"}, "values": {"band_gap_eV": 2.98, "gap_type": "direct", "valence_top_at": "near k = (0.48, 0.46, 0.06)", "conduction_bottom_at": "near k = (0.48, 0.46, 0.06)", "least_direct_gap_eV": 2.98, "band_gap_with_spin_orbit_eV": 2.98}, "ground_state": {"method": "r²SCAN+rVV10", "program": "dft", "energy_above_hull_meV_per_atom": 385, "band_gap_eV": 2.21, "magnetic_order": "none"}, "notes_on_the_results": {"notes": ["Spin–orbit coupling doesn't change the gap in r²SCAN on this structure, and so is taken not to change HSE06's."]}, "run_times": {"this_property": ["HSE06 single point with band energies (48 atoms, 20 k-points, bands at 7 k-points): 29 s on 16 vCPUs (Intel Xeon).", "r²SCAN single point (48 atoms, 20 k-points): 15 s on 4 vCPUs (Intel Xeon).", "r²SCAN single point (48 atoms, 84 k-points): 21 s on 16 vCPUs (Intel Xeon).", "r²SCAN single point with band energies, 3 runs (48 atoms, 20 k-points): from 9 s (bands at 15 k-points) to 53 s (bands at 72 k-points) on 16 vCPUs (Intel Xeon), summing to 1.9 min.", "r²SCAN+SOC single point with band energies (48 atoms, 20 k-points, with a search for the band edges over many further k-points): 22 s on 16 vCPUs (Intel Xeon).", "Together these used 50 vCPU-minutes.", "Of these, the runs added for a study of the band edges with spin–orbit coupling (methods run: r²SCAN, r²SCAN+SOC) used 42 vCPU-minutes.", "A calculation may also rest on runs that weren't added for it."]}}